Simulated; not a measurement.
{"material": "amorphous C₅₄B₂₆Si₁₁N₉ at 2.165 g/cm³", "nominal_atomic_percent": {"B": 26.0, "C": 54.0, "N": 9.0, "Si": 11.0}, "how_its_cells_were_made": "Learned potentials (NEPs) cooled 6 melts of about 100 atoms (starting temperature 3800 to 4200 K) at 8.4 to 35 K/ps, at the stated density. Of several coolings of each, the amorphous one of lowest energy was annealed by the learned potential PET-MAD. The amorphous ones were 5 from NEP89. VASP, in r²SCAN+rVV10 without spin, then relaxed each glass's atoms at 0 K. Springs hindered gas molecules from forming while it was hot. The density is an input. So fast a quench leaves far more dangling bonds than a real film has, and the composition may really crystallise or unmix.", "remarks": ["Some of these results are doubtful; see the notes after them."], "cell": "Number 5 of 5. One cell's values scatter about the glass's.", "atoms_in_the_cell": {"B": 27, "C": 55, "N": 9, "Si": 11}, "structure": {"method": "A learned potential's quench, last relaxed in r²SCAN+rVV10 by our DFT code.", "cubic_cell_side_angstrom": 10.21, "positions_angstrom": {"B": [[9.58, 4.55, 3.71], [5.07, 1.31, 3.52], [4.73, 0.64, 6.23], [0.22, 0.92, 8.09], [5.25, 0.35, 8.84], [7.0, 5.02, 4.05], [4.79, 3.68, 3.54], [1.6, 2.63, 10.19], [9.22, 3.07, 8.1], [8.96, 2.0, 2.46], [0.32, 9.27, 10.17], [1.05, 2.39, 8.56], [6.37, 9.56, 4.43], [7.31, 3.08, 10.05], [9.47, 7.53, 6.29], [5.82, 4.46, 8.82], [5.29, 8.45, 0.65], [9.09, 10.17, 6.15], [6.8, 6.92, 8.07], [7.23, 0.16, 2.32], [3.01, 5.24, 9.94], [6.8, 9.91, 6.71], [3.23, 1.43, 4.73], [1.86, 7.16, 7.84], [3.47, 7.03, 5.32], [1.3, 4.13, 4.75], [10.15, 6.75, 0.93]], "C": [[5.43, 9.87, 0.05], [0.32, 0.52, 6.55], [7.84, 1.08, 6.24], [1.61, 1.27, 0.85], [2.29, 5.64, 8.32], [1.52, 9.41, 2.11], [6.32, 6.36, 3.75], [5.76, 0.64, 2.32], [0.39, 5.82, 3.34], [1.85, 8.05, 4.09], [2.33, 1.39, 2.04], [2.46, 0.18, 4.19], [6.13, 1.99, 0.05], [3.1, 2.48, 2.41], [4.22, 4.57, 2.35], [8.83, 2.69, 9.8], [0.47, 7.76, 7.27], [3.88, 2.38, 3.64], [6.85, 2.86, 4.99], [4.58, 5.85, 1.86], [1.15, 10.07, 0.88], [5.04, 3.15, 8.48], [8.62, 2.48, 6.54], [5.63, 8.15, 2.16], [9.72, 3.23, 2.76], [4.13, 6.19, 0.48], [2.22, 0.2, 2.83], [9.35, 4.71, 7.83], [8.02, 3.39, 5.55], [6.16, 3.76, 4.11], [5.63, 0.66, 4.85], [4.87, 7.22, 10.05], [1.42, 5.64, 4.3], [2.16, 9.2, 4.87], [0.42, 3.14, 4.01], [5.35, 1.91, 9.08], [6.2, 9.3, 2.87], [4.89, 5.62, 8.31], [8.51, 0.78, 1.88], [7.13, 8.86, 5.59], [3.65, 5.03, 8.09], [5.48, 6.78, 2.64], [5.25, 7.03, 8.6], [6.78, 1.5, 5.33], [0.5, 6.92, 2.4], [3.25, 3.69, 1.68], [5.76, 0.77, 0.86], [5.34, 9.96, 7.41], [8.65, 8.76, 5.89], [9.65, 10.02, 9.03], [1.27, 8.11, 2.76], [8.38, 4.68, 4.87], [2.18, 6.77, 4.66], [3.86, 3.56, 7.89], [2.57, 3.86, 0.44]], "N": [[4.61, 7.48, 5.85], [3.52, 1.4, 6.19], [7.04, 4.45, 9.56], [10.18, 7.86, 0.0], [6.96, 6.31, 6.76], [2.73, 8.37, 7.71], [9.59, 5.43, 0.49], [1.43, 3.52, 6.17], [8.01, 7.08, 8.89]], "Si": [[0.17, 2.22, 5.68], [0.94, 4.34, 7.81], [8.64, 5.74, 6.38], [8.52, 5.45, 9.32], [10.06, 3.73, 0.82], [9.41, 8.15, 8.65], [6.3, 7.21, 5.42], [1.49, 9.18, 6.63], [9.1, 0.95, 0.15], [4.43, 8.29, 7.47], [2.57, 2.47, 7.22]]}}, "density": {"method": "It's an input.", "g_per_cm3": 2.17}, "pressure": {"method": "The static pressure at that density, in r²SCAN+rVV10 by our DFT code.", "known_error": "It was within 1.5 GPa of VASP's in 19 films. It depends on the quench, and isn't a prediction of a deposited film's stress.", "gpa": -5.8}, "thermal_conductivity": {"method": "Calculated by the harmonic theory of Allen and Feldman, in r²SCAN+rVV10 without spin, by our plane-wave PAW DFT code. That relaxed the cell's atoms again at its volume, to 0.003 eV/Å, and found its force constants by perturbation theory, at 500 eV and the k-point (¼, ¼, ¼). They were interpolated to 4×4×4 wavevectors. The long-ranged forces of the Born charges are left out in this cell, where the filled and empty levels at that k-point, which may be a defect's, lie within 0.5 eV, and the levels there are smeared by 0.05 eV. A mode's diffusivity sums its couplings to the others by the heat flux, and we gave that sum's delta function a Gaussian's standard deviation of 2.2 meV, which is four spacings of the lower half of the modes. The modes have Bose–Einstein statistics, and the structure is frozen at every temperature. Anharmonicity, the long free paths of sound waves, any electrons' heat and a film's interfaces are left out.", "known_error": "It failed its check, and can read far too low. For 17 films of silicon nitride, silicon and carbon at room temperature, it gave a median 0.7 of the measured value, and 0.4 to 1.0 for eight in ten. It told them apart no better than one constant does. Hydrogenated silicon came out at a third of the measured value, and a bulk diamond-like carbon at under a tenth. Three carbon films read 0.8 to 1.5 at room temperature, and 0.4 to 0.9 at 100 K.", "cautions": ["Some of these results are doubtful; see the notes after them."], "at_300_k_w_per_m_k": 1.45, "along_x_y_and_z_at_300_k_w_per_m_k": [1.09, 2.02, 1.24], "by_temperature_w_per_m_k": {"100 K": 0.472, "150 K": 0.787, "200 K": 1.06, "250 K": 1.28, "300 K": 1.45, "400 K": 1.69, "500 K": 1.83, "600 K": 1.93}, "notes_on_the_results": {"cautions": ["In this cell, halving or doubling the Gaussian changes the value at 100 K by 15%."]}}, "notes_on_the_results": {"remarks": ["1 of the 6 melts ended with crystallites or stacked layers, and is left out."]}, "run_times": ["r²SCAN+rVV10 relaxation, perturbation theory and Allen–Feldman sums in our DFT code (102 atoms): 417 s on 16 vCPUs (AMD EPYC)."]}